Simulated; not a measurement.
{"formula": "Ca2CrNbO6", "space_group": "P2_1/c", "property": "magnetic ordering temperature, exchange couplings and magnons", "method": {"name": "r²SCAN+U (U = 1 eV on Cr) fit to collinear orders' energies, with a classical Monte Carlo", "program": "The DFT code and UppASD 6.0.2", "known_error": "On oxides and fluorides with a U it was mostly too low, and came within a quarter of the measured ordering temperature for 7 of 9 in our first test but only 1 of 11 in a second, where it gave 0.1 to 2 times the measured one, and it was far too high for a ferromagnetic iodide."}, "notes": ["These values belong to the calculated collinear order, which may well not be the real one, and another order would have others.", "The couplings are from the energies of collinear orders, with the relaxed crystal held. 18 runs were made, in cells of up to 40 atoms. The k-meshes have 18 to 36 points.", "The model leaves out anisotropy, which can hold a collinear order against a small gain.", "The Curie–Weiss temperature is much rougher than an ordering temperature, and can have the wrong sign where couplings compete.", "A coupling's neighbours are the number of such pairs that an atom of its first site has, on average.", "With the same couplings, quantum spins S would have mean-field and Curie–Weiss temperatures (S + 1)/S times as large as these classical ones.", "With a U the couplings and magnons may still be too strong. Classical spins order too low, which can hide that in the temperature.", "The remaining notes are on the crystal's structure and ground state.", "In our tests on oxides, the gap in r²SCAN with a U missed measured ones by 0.5 eV on average, and was about as often too wide as too narrow.", "r²SCAN+U can choose the wrong magnetic order, or give one to a crystal that really has none."], "caution": "Some of these results are doubtful; see the notes after them.", "structure": {"cell": {"a": 5.403, "b": 5.518, "c": 9.389, "beta": 124.92}, "sites": [["Ca", "4e", 0.238, 0.0463, 0.7486], ["Cr", "2a", 0, 0, 0], ["Nb", "2d", 0.5, 0, 0.5], ["O", "4e", 0.1636, 0.2072, 0.4573], ["O", "4e", 0.249, 0.7086, 0.455], ["O", "4e", 0.3341, 0.0235, 0.25]], "relaxed_in": "r²SCAN+U (U = 1 eV on Cr)", "starting_structure": "a calculated one from the Open Quantum Materials Database"}, "values": {"neel_temperature_K": null, "mean_field_temperature_K": null, "curie_weiss_temperature_K": -78, "model_keeps_the_order": false, "magnon_bandwidth_meV": null, "mean_spins_with_what_they_induce_μB": {"Cr": 3.0}, "chief_couplings": [{"pair": "Cr–Cr", "distance_Å": 5.4, "neighbours": 2, "spins": "parallel", "J_meV": -1.18}, {"pair": "Cr–Cr", "distance_Å": 5.45, "neighbours": 8, "spins": "opposed", "J_meV": -1.6}, {"pair": "Cr–Cr", "distance_Å": 5.52, "neighbours": 2, "spins": "parallel", "J_meV": -1.6}, {"pair": "Cr–Cr", "distance_Å": 7.7, "neighbours": 2, "spins": "parallel", "J_meV": -0.27}, {"pair": "Cr–Cr", "distance_Å": 7.72, "neighbours": 2, "spins": "parallel", "J_meV": -0.64}]}, "ground_state": {"method": "r²SCAN+U", "program": "dft", "energy_above_hull_meV_per_atom": 0, "magnetic_order": "antiferromagnetic"}, "notes_on_the_results": {"notes": ["They are fitted to E = −Σ J e·e over pairs of unit vectors, so a positive J favours parallel spins. There are 7 couplings, out to 9.4 Å, which take in those of longer bonds. Of the couplings, 1 is too small to tell from none, and taken as none. The fit has no separate term for one bond within that reach. The fit misses the energies by 0.04 meV per spin, where those energies span 13 meV per spin.", "All of one atom's couplings add up to: Cr +5.46 meV. In such a sum each counts as positive where it favours this order. In the model, parallel spins lie 13 meV per spin above this order, with the structure held.", "Cooled in UppASD, the model ends in a spiral or canted state, 0.37 meV per spin below this order. That gain is 11.9% of the cooled state's energy. In that state the Cr–Cr pairs at 5.45 Å that are opposed in this order have a mean cosine of −0.64, and the Cr–Cr pairs at 5.52 Å that are parallel in this order have a mean cosine of 0.00.", "In a classical Monte Carlo (UppASD) the cooled state orders at 9.9 K, against 24 K in mean field. Since that state isn't the collinear order that was calculated, neither of its temperatures is given as a value."]}, "run_times": {"this_property": ["r²SCAN+U single point, 17 runs (spin-polarised): from 11 s (20 atoms, 36 k-points) to 45 s (40 atoms, 24 k-points) on 16 vCPUs, summing to 7.3 min.", "r²SCAN+U single point (20 atoms, 36 k-points, spin-polarised): 22 s on 4 vCPUs (AMD EPYC).", "UppASD, classical Heisenberg Monte Carlo temperature scan with the model's ground state (2 spins and 16 couplings per cell, supercells of some thousands of spins): 19 s on 16 vCPUs (AMD EPYC).", "Together these used 2.0 vCPU-hours."]}}